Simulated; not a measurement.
{"formula": "Cr3Ir", "space_group": "Pm-3n", "property": "sound speeds, the Debye temperature, and rough estimates of the thermal conductivity", "method": {"name": "Christoffel's equation for sound, starting from the crystal as relaxed in SCAN", "program": "VASP 6.6.1", "run_in": "SCAN", "by_quantity": ["Debye temperature, longitudinal speed of sound, transverse speed of sound: SCAN, from the elastic constants"], "in_general": "The elastic constants, from strained cells in the ground state's own method, give the speeds and the Debye temperature. Cahill's model gives the conductivity of a glass, and Slack's formula a rough one for the crystal, with no scattering calculated and the anharmonicity guessed from Poisson's ratio. In our test on 51 measured crystals, with r²SCAN's elastic constants, Slack's was typically off by a factor of 2.6, either way. The ground state's own program gives the stresses. Our own scripts fit the elastic constants to them, and apply the published formulas."}, "structure": {"cell": {"a": 4.666}, "sites": [["Cr", "6c", 0.25, 0, 0.5], ["Ir", "2a", 0, 0, 0]], "relaxed_in": "SCAN", "starting_structure": "a measured one from the Crystallography Open Database"}, "values": {"longitudinal_sound_speed_of_a_polycrystal_in_km/s": 5.77, "shear_sound_speed_of_a_polycrystal_in_km/s": 3.29, "Debye_mean_of_the_sound_speeds_in_km/s": 3.65, "highest_sound_speed_in_any_direction_in_km/s": 6.1, "lowest_sound_speed_in_any_direction_in_km/s": 3.04, "acoustic_impedance_of_a_polycrystal_in_MRayl": 65.7, "Debye_temperature_from_the_elastic_constants_in_K": 466, "least_lattice_thermal_conductivity_at_300_K_by_Cahill's_model_in_W/(m_K)": 1.09, "lattice_thermal_conductivity_at_300_K_by_Slack's_formula_in_W/(m_K)": null}, "notes_on_the_results": {"notes": ["Sound, from the elastic constants by VASP's SCAN: in a polycrystal 5.77 km/s lengthwise and 3.29 in shear, from a bulk modulus of 214 GPa, a shear modulus of 124 GPa and a density of 11.38 g/cm³. Its acoustic impedance is 65.7 MRayl.", "The three waves' speeds in km/s are 6.10, 3.04 and 3.04 along a. Over all directions they range from 3.04 to 6.10.", "Debye temperature: 466 K, from a mean speed of 3.65 km/s, which is over the single crystal's directions and weights the slowest waves most.", "Cahill's model gives 1.09 W/(m K) at 300 K for the conductivity that its lattice would have as a glass, which is roughly the least that it could have.", "In SCAN it is a metal, whose electrons carry and scatter heat, so Slack's estimate is left out."]}, "run_times": {"this_calculation": ["The learned potential PET-OMat, finite-difference Hessian to precondition DFT's relaxation, 5 runs (8 atoms): 8 to 12 s each on 4 vCPUs (AMD EPYC), summing to 47 s.", "VASP, SCAN relaxation in a fixed cell for the elastic constants, 5 runs (8 atoms, 15×15×15 k-mesh, spin-polarised): from 46 min (3 steps) to 4.6 h (5 steps) on 32 vCPUs (AMD EPYC), summing to 16 h.", "Together these used 512 vCPU-hours."]}}